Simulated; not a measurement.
{"formula": "Sr3PdIn3Sn2", "space_group": "P-62m", "property": "relaxed structure and formation energy", "method": {"name": "r²SCAN", "program": "dft", "known_error": "On alloys and other crystals with few anions or none in our tests, it missed measured formation enthalpies by 0.05 eV per atom and volumes by 1.5% on average. Its competing phases and elements may have used any of our builds. Put on one zero, their energies agreed within 0.13 meV per atom in nine of ten, but about one magnetic run in fifty ended in another state."}, "notes": ["A learned potential took the relaxation's first steps, and DFT finished it. No distortion of lower symmetry was looked for, except any that an order of spins or orbitals brings, so the crystal may be unstable against one.", "The values with spin–orbit coupling rest on a further run, with no atom moved. All the others leave it out.", "The hull is built from a list of measured and predicted phases of these elements, in the same method. Most of those were relaxed by a learned potential and then loosely by DFT, which in a few left the potential's cell as it was.", "In our tests the cohesive energies of 22 transition metals missed by 0.4 eV per atom on average, and a compound carries its elements' errors in proportion.", "The states at the Fermi level are averaged over about 0.1 eV.", "Our list of phases has no other structure of this formula, so none was compared.", "r²SCAN puts grey tin, the reference for Sn, about 0.1 eV per atom too far below white tin, the metal (against the real difference in Mehl et al., arXiv:2010.07168). So a metal's formation energy can be about 0.1 eV too high for each Sn atom, as our fit to measured intermetallics also finds, with a wide scatter. That changes its energy above the hull only where elemental Sn is a competing phase."], "values": {"formation_energy_eV_per_atom": -0.666, "energy_above_hull_meV_per_atom": 33, "cohesive_energy_eV_per_atom": 3.24, "band_gap_eV": 0.0, "states_at_fermi_level_per_eV_per_atom": 0.39, "unenhanced_sommerfeld_coefficient_mJ_per_K2_per_mol_of_atoms": 0.91, "density_g_per_cm3": 6.25, "volume_Å3_per_atom": 28.06, "magnetic_order": "none", "formation_energy_with_spin_orbit_eV_per_atom": -0.669, "band_gap_with_spin_orbit_eV": 0.0, "states_at_fermi_level_with_spin_orbit_per_eV_per_atom": 0.39, "dimensions_of_bonding": 3, "is_polar": false, "nearest_neighbours_Å": {"Pd–In": 2.99, "In–Sn": 3.08, "Sr–Pd": 3.16}, "neighbours": {"Sr": "1 Pd at 3.16 Å, 4 Sn at 3.37 Å, 6 In (4 at 3.65 and 2 at 3.72 Å) and 4 Sr at 4.10 Å", "Pd": "6 In at 2.99 Å and 3 Sr at 3.16 Å", "In": "2 Pd at 2.99 Å, 2 Sn at 3.08 Å, 2 In at 3.10 Å and 6 Sr (4 at 3.65 and 2 at 3.72 Å)", "Sn": "3 In at 3.08 Å and 6 Sr at 3.37 Å"}, "lowest_mixture_of_other_formulas": [{"formula": "SrSn", "space_group": "Cmcm", "share_of_atoms": 0.333, "formation_energy_eV_per_atom": -0.795, "structure_is_from": "the Materials Project"}, {"formula": "SrPdIn2Sn", "space_group": "I4mm", "share_of_atoms": 0.278, "formation_energy_eV_per_atom": -0.634, "structure_is_by_analogy": true}, {"formula": "SrPdIn2", "space_group": "Cmcm", "share_of_atoms": 0.222, "formation_energy_eV_per_atom": -0.697, "structure_is_from": "the Materials Project"}, {"formula": "SrIn2", "space_group": "P6_3/mmc", "share_of_atoms": 0.167, "formation_energy_eV_per_atom": -0.621, "structure_is_from": "the Materials Project"}], "energy_above_that_mixture_meV_per_atom": 33}, "structure": {"cell": {"a": 7.792, "c": 4.803}, "sites": [["Sr", "3f", 0.4055, 0, 0], ["Pd", "1a", 0, 0, 0], ["In", "3g", 0.7705, 0, 0.5], ["Sn", "2d", "1/3", "2/3", 0.5]], "relaxed_in": "r²SCAN", "before_relaxation": {"source": "a calculated one from the Alexandria database", "space_group": "P-62m", "cell": {"a": 7.834, "c": 4.839}, "sites": [["Sr", "3f", 0.4056, 0, 0], ["Pd", "1a", 0, 0, 0], ["In", "3g", 0.7703, 0, 0.5], ["Sn", "2d", "1/3", "2/3", 0.5]]}}, "notes_on_the_results": {"notes": ["The formation energy is relative to fcc Sr (ferromagnetic in r²SCAN, unlike the real metal; the moments lower that metal by about 8 meV per Sr atom), fcc Pd (ferromagnetic in r²SCAN, unlike the real metal; the moments lower that metal by about 10 meV per Pd atom), tetragonal In and grey Sn.", "No moments survive from a start with parallel spins."]}, "run_times": {"relaxation_and_ground_state": ["The learned potential PET-MAD, first guess at the structure, which DFT may not use (9 atoms): 14 s on 4 vCPUs (AMD EPYC).", "r²SCAN single point, 4 runs (9 atoms): from 14 s (200 k-points, light settings) to 29 s (539 k-points) on 4 vCPUs (AMD EPYC), summing to 80 s.", "r²SCAN relaxation (9 atoms, 200 k-points, 4 steps): 25 s on 4 vCPUs (AMD EPYC).", "r²SCAN relaxation (9 atoms, 539 k-points, 4 steps): 16 s on 16 vCPUs (AMD EPYC).", "r²SCAN single point with band energies (9 atoms, 200 k-points, bands at 108 k-points): 18 s on 16 vCPUs (AMD EPYC).", "r²SCAN single point with density of states (9 atoms, 96 k-points, 768-point k-mesh for the density of states): 34 s on 4 vCPUs (AMD EPYC).", "r²SCAN+SOC single point with density of states (9 atoms, 96 k-points, 768-point k-mesh for the density of states): 27 s on 16 vCPUs (AMD EPYC).", "Together these used 26 vCPU-minutes."]}}